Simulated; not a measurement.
{"formula": "C4H12I3O2S2Tl", "space_group": "C2/c", "property": "orbital make-up of the electronic states", "method": {"name": "r²SCAN+rVV10, with Löwdin's projections of the states", "program": "our DFT code", "known_error": "In our tests on 61 crystals, our DFT code and VASP agreed within 0.05 eV on a centre and 1 point on a share nine times in ten, but another choice of orbitals often changes a share by 10 to 60% of itself, and typically moves a centre by 0.1 eV, or by 0.3 for an early metal's d and 0.7 for a metal's p."}, "notes": ["Our DFT code projects the states on free atoms' orbitals, made orthogonal by Löwdin's method, and our own script averages over energy, so counts and shares are approximate.", "A shell's centre is the mean energy of the middle 80% of its filled states, over all its element's atoms, and its marks are the means around their 10% and 90% points. Its count includes its share of the bonds, so a formally empty shell has one too.", "Energies are from the valence-band top, and states are counted down to −12 eV, or −17 for Tl 6s. A shell may have gaps between its marks, so its centre is a mean and needn't be a level. Weight in a distant band can pull a mark far out, and the centre too.", "The shares of the highest filled and the lowest empty state are means over any states that are degenerate with them. Those within 0.3 eV can differ, since a flatter band nearby can outweigh that state.", "The rest of the states lies in shells that aren't named, such as most elements' outer s, or in no orbital, as between the atoms.", "These states are calculated without spin–orbit coupling, which would split I 5p and Tl 6p.", "The remaining notes are on the crystal's structure and ground state.", "In a crystal of molecules, the gap in r²SCAN+rVV10 was typically 35 to 45% narrower than by G₀W₀ in our tests.", "With spin–orbit coupling a gap in r²SCAN+rVV10 is usually too narrow, so it needn't be nearer the real one than the gap without."], "caution": "Some of these results are doubtful; see the notes after them.", "values": {"filled_shells": {"Tl 6s": {"electrons_per_atom": 1.2, "centre_eV": -5.71, "lower_mark_eV": -10.9, "upper_mark_eV": -2.8}, "Tl 6p": {"electrons_per_atom": 1.3, "centre_eV": -4.53, "lower_mark_eV": -11.7, "upper_mark_eV": -1.0}, "H 1s": {"electrons_per_atom": 0.6, "centre_eV": -5.13, "lower_mark_eV": -8.4, "upper_mark_eV": -3.3}, "C 2p": {"electrons_per_atom": 3.4, "centre_eV": -5.01, "lower_mark_eV": -6.8, "upper_mark_eV": -2.8}, "O 2p": {"electrons_per_atom": 4.8, "centre_eV": -3.01, "lower_mark_eV": -6.6, "upper_mark_eV": -0.5}, "S 3p": {"electrons_per_atom": 2.7, "centre_eV": -4.38, "lower_mark_eV": -6.3, "upper_mark_eV": -0.5}, "I 5p": {"electrons_per_atom": 5.3, "centre_eV": -0.74, "lower_mark_eV": -2.3, "upper_mark_eV": -0.1}}, "shares_within_0.3_eV_of_the_valence_band_top_percent": {"I 5p": 69, "O 2p": 15, "S 3p": 8, "C 2p": 4, "H 1s": 1, "the rest": 4}, "shares_within_0.3_eV_of_the_conduction_band_bottom_percent": {"I 5p": 49, "Tl 6s": 37, "O 2p": 5, "C 2p": 1, "H 1s": 1, "S 3p": 1, "the rest": 6}, "shares_of_the_highest_filled_state_percent": {"I 5p": 97, "O 2p": 1, "the rest": 1}, "shares_of_the_lowest_empty_state_percent": {"I 5p": 48, "Tl 6s": 37, "O 2p": 3, "H 1s": 2, "S 3p": 1, "C 2p": 1, "the rest": 8}}, "structure": {"cell": {"a": 9, "b": 14.952, "c": 11.94, "beta": 103.23}, "sites": [["Tl", "4e", 0, 0.2217, 0.25], ["H", "8f", 0.0493, 0.1408, 0.6231], ["H", "8f", 0.0939, 0.0637, 0.8546], ["H", "8f", 0.1339, 0.1821, 0.8626], ["H", "8f", 0.1045, 0.3951, 0.8567], ["H", "8f", 0.1224, 0.3382, 0.9922], ["H", "8f", 0.1422, 0.4582, -0.0129], ["C", "8f", 0.0728, 0.1275, 0.8928], ["C", "8f", 0.1604, 0.3945, 0.9478], ["O", "8f", 0.1265, 0.2122, 0.0912], ["S", "8f", 0.1406, 0.1176, 0.0453], ["I", "4e", 0, 0.4056, 0.25], ["I", "8f", 0.2521, 0.3695, 0.6157]], "relaxed_in": "r²SCAN+rVV10", "starting_structure": "a measured one from the Crystallography Open Database"}, "ground_state": {"method": "r²SCAN+rVV10", "program": "our DFT code", "energy_above_hull_meV_per_atom": 129, "magnetic_order": "none"}, "notes_on_the_results": {"notes": ["What a shell has below the lowest energy that is counted, as in the 2s bands of N, O and F, is left out, so its count can be short. That limit may run through a band here, so the marks and centres of Tl 6p may depend on it."]}, "run_times": {"this_property": ["Our DFT code, r²SCAN+rVV10 single point with density of states (48 atoms, 48 k-points, 320-point k-mesh for the density of states): 3.2 min on 16 vCPUs (Intel Xeon)."]}}